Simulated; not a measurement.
{"formula": "Au4In3Ge", "space_group": "Pmm2", "property": "Mössbauer parameters", "of": {"nucleus": "197Au"}, "method": {"name": "r²SCAN", "program": "dft", "known_error": "Those of linear gold(I) were 11 to 38% too small, and those of square-planar gold(III) up to 1.9 mm/s off, most of all where the measured one is near zero."}, "notes": ["Spin–orbit coupling is left out, which can move the gradients at and beside Au and In. In our tests it moved some heavy elements' by next to nothing, and Bi's in Bi₂Se₃ by over half.", "The line was fitted to shifts from −1.47 to +2.45 mm/s, so one outside that range may be further off."], "values": {"sites": {"Au1": {"isomer_shift_mm_per_s": null, "quadrupole_splitting_mm_per_s": 1.36, "Vzz_1e21_V_per_m2": 12.8, "asymmetry": 0.04, "Vzz_axis": "along a"}, "Au2": {"isomer_shift_mm_per_s": null, "quadrupole_splitting_mm_per_s": 1.48, "Vzz_1e21_V_per_m2": 13.5, "asymmetry": 0.46, "Vzz_axis": "along a"}, "Au3": {"isomer_shift_mm_per_s": null, "quadrupole_splitting_mm_per_s": 1.27, "Vzz_1e21_V_per_m2": 12.0, "asymmetry": 0.11, "Vzz_axis": "along a"}, "Au4": {"isomer_shift_mm_per_s": null, "quadrupole_splitting_mm_per_s": 1.35, "Vzz_1e21_V_per_m2": 12.6, "asymmetry": 0.31, "Vzz_axis": "along a"}}}, "structure": {"cell": {"a": 3.675, "b": 4.216, "c": 10.58}, "sites": [["Au", "1a", 0, 0, 0], ["Au", "1b", 0, 0.5, 0.1846], ["Au", "1c", 0.5, 0, 0.5088], ["Au", "1d", 0.5, 0.5, 0.6975], ["In", "1a", 0, 0, 0.7423], ["In", "1b", 0, 0.5, 0.4496], ["In", "1c", 0.5, 0, 0.2419], ["Ge", "1d", 0.5, 0.5, 0.9504]], "relaxed_in": "r²SCAN", "starting_structure": "a guess, made by putting other elements into another crystal's structure, and relaxing or resizing it with learned potentials"}, "ground_state": {"method": "r²SCAN", "program": "dft", "energy_above_hull_meV_per_atom": 57, "magnetic_order": "none"}, "notes_on_the_results": {"notes": ["The parameters are for atoms at rest. Velocities are for the γ ray of 77.3 keV. The splitting has the sign of eQVzz, for the ground level's tabulated quadrupole moment Q of +547 mb (Stone, IAEA, INDC(NDS)-0833, 2021). A site's number counts its element's sites in the structure's order.", "At Au1 the isomer shift comes out as +3.16 mm/s.", "At Au2 the isomer shift comes out as +3.48 mm/s.", "At Au3 the isomer shift comes out as +3.56 mm/s.", "At Au4 the isomer shift comes out as +3.48 mm/s.", "By Löwdin's projections in the DFT code, Au1's d orbitals hold 9.61 electrons, and dxy + dx²−y² − (dxz + dyz)/2 − dz² is −0.02, with z along the axis of Vzz; Au2's d orbitals hold 9.64 electrons, and dxy + dx²−y² − (dxz + dyz)/2 − dz² is −0.02, with z along the axis of Vzz; Au4's d orbitals hold 9.63 electrons, and dxy + dx²−y² − (dxz + dyz)/2 − dz² is −0.02, with z along the axis of Vzz. These counts move charge from anions to cations, so they compare only between sites with like neighbours, and to about 0.03 electron. A positive imbalance makes Vzz more positive, but uneven p orbitals, which aren't counted, often outweigh it.", "The isomer shift is against a source in Pt, from the density at the nucleus by a straight line that is fitted to the measured shifts of 12 sites. It misses those by nearly a fifth of their range, so the shift isn't given as a value."]}, "run_times": {"this_property": ["r²SCAN single point with electric field gradients (8 atoms, 2,448 k-points): 3.0 min on 4 vCPUs (Intel Xeon).", "r²SCAN single point with electric field gradients on a coarser k-mesh as a check (8 atoms, 1,144 k-points): 2.2 min on 4 vCPUs (Intel Xeon).", "r²SCAN single point (8 atoms, 540 k-points): 50 s on 4 vCPUs (AMD EPYC).", "Together these used 24 vCPU-minutes."]}}